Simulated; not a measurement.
{"material": "amorphous Sc₀.₇La₀.₃O₁.₅ on monolayer WS₂", "family": "amorphous insulators on monolayer channels", "design": {"channel": "WS2", "host": "Sc", "guest": "La", "share": 0.3, "nitrogen": 0}, "what": "one cell of amorphous Sc₀.₇La₀.₃O₁.₅", "formula": "La12Sc28O60", "method": "Quenched from the melt with the learned potential PET-MAD, which also gave the vibrations, and relaxed with its cell in r²SCAN (our DFT code). The gap with vibrations is from one snapshot, so its difference from the gap at rest is noisy. A gap is at Γ. It passes over one filled level for every 20 anions, and up to as many empty ones that are spread over fewer than ten atoms. Our DFT code is version 0.2.0, and VASP is version 6.6.1, in our patched build r10. PET-MAD gives forces in two ways, as the gradient of its energy and by a quicker direct prediction, which needn't agree with it. This cell was quenched with the gradient, and the glasses in the method's own check against measurements with the direct forces. The optical permittivity is from r²SCAN in VASP.", "check_against_measurements": {"summary": "This method failed its check, against 20 barriers for holes by photoemission on MoS₂ and WS₂ of one or more layers. A change of insulator was 1.31 eV off (root mean square), where 0.5 was allowed and predicting no change gives 1.28. The values were 1.0 eV off, and the worst, one each of TiO₂ and ZnO, 2.5 eV. Three changes of channel on silica were 0.95 eV off, against 0.57. Six conduction edges by internal photoemission were from 0.4 eV too low to 1.4 eV too high. These figures are from before hydrogen was tethered to the anions in the melt. The channel's gap, which the barrier for electrons subtracts, is unchecked, as are the density, the permittivity and the bonds.", "properties": {}}, "caveats": ["By our own rule, a cell is partly crystallised if its cations' strongest Bragg peak is over half a perfect crystal's. Glassy ones have 0.15 to 0.4 of it, and some lie between.", "The hybrid's gaps of these glasses can miss those of real films by about 2 eV either way. Silica's is 9.9 eV against a measured 8.9 (Afanas'ev and Stesmans, 2000)."], "quench_ps": 13.8, "partly_crystallised": false, "density_g_cm3": 4.427, "optical_permittivity_zz": 4.02, "gap_ev": {"r2scan": 4.066, "hse06": 5.088, "dielectric_dependent_pbe0": 5.823, "dielectric_dependent_pbe0_with_vibrations": 5.415}, "cations": {"La": {"anions_around": 7.0, "median_bond_angstrom": 2.489}, "Sc": {"anions_around": 5.429, "median_bond_angstrom": 2.075}}, "largest_force_left_ev_angstrom": 0.031, "structure_from_learned_potential": {"lattice_angstrom": [[11.368, 0.0, 0.0], [0.0, 11.368, 0.0], [0.0, 0.0, 11.368]], "sites_fractional": [["O", 0.3587, 0.2468, 0.8269], ["La", 0.2, 0.2229, 0.6974], ["Sc", 0.3862, 0.0534, 0.1462], ["La", 0.5559, 0.3436, 0.872], ["O", 0.9335, 0.7465, 0.4506], ["O", 0.2396, 0.4348, 0.7027], ["O", 0.8016, 0.2623, 0.618], ["La", 0.5932, 0.4942, 0.4156], ["La", 0.5258, 0.6802, 0.6759], ["Sc", 0.5848, 0.2539, 0.1993], ["O", 0.7761, 0.9942, 0.4812], ["O", 0.8472, 0.0024, 0.7387], ["Sc", 0.2322, 0.8164, 0.717], ["Sc", 0.8297, 0.206, 0.0978], ["O", 0.4103, 0.4172, 0.0128], ["O", 0.7751, 0.3238, 0.8515], ["O", 0.8416, 0.852, 0.9288], ["O", 0.53, 0.0681, 0.5166], ["Sc", 0.6468, 0.1973, 0.5499], ["O", 0.4198, 0.6721, 0.0576], ["Sc", 0.3976, 0.1993, 0.4552], ["La", 0.6961, 0.9371, 0.0642], ["O", 0.6595, 0.7228, 0.5032], ["O", 0.9263, 0.5003, 0.8559], ["O", 0.361, 0.722, 0.8097], ["Sc", 0.2156, 0.4558, 0.3841], ["O", 0.7968, 0.5325, 0.3774], ["Sc", 0.625, 0.8994, 0.4959], ["O", 0.4674, 0.4896, 0.7641], ["Sc", 0.8385, 0.4228, 0.709], ["O", 0.6068, 0.1553, 0.7368], ["O", 0.8511, 0.7587, 0.688], ["Sc", 0.4205, 0.4973, 0.1705], ["O", 0.066, 0.6912, 0.2355], ["O", 0.9215, 0.1493, 0.2512], ["O", 0.3869, 0.8585, 0.6108], ["O", 0.3157, 0.0991, 0.5821], ["Sc", 0.489, 0.7731, 0.2309], ["O", 0.087, 0.8939, 0.813], ["O", 0.9378, 0.3333, 0.0461], ["O", 0.071, 0.1417, 0.8573], ["Sc", 0.0192, 0.3152, 0.8869], ["Sc", 0.9484, 0.9977, 0.8932], ["O", 0.7078, 0.2408, 0.3797], ["Sc", 0.806, 0.4545, 0.9909], ["O", 0.4881, 0.9149, 0.0945], ["La", 0.9561, 0.9097, 0.5789], ["O", 0.5237, 0.8831, 0.3558], ["O", 0.2488, 0.1136, 0.0586], ["La", 0.8444, 0.7022, 0.2524], ["O", 0.6033, 0.8982, 0.6774], ["O", 0.0356, 0.9737, 0.0462], ["Sc", 0.7413, 0.8576, 0.7798], ["O", 0.8837, 0.5835, 0.0858], ["O", 0.705, 0.3343, 0.1028], ["O", 0.517, 0.3153, 0.5397], ["O", 0.1461, 0.6285, 0.009], ["O", 0.0643, 0.3965, 0.3253], ["O", 0.3141, 0.7754, 0.2858], ["Sc", 0.4084, 0.834, 0.9426], ["O", 0.102, 0.9225, 0.3457], ["O", 0.597, 0.793, 0.8962], ["O", 0.6879, 0.107, 0.1793], ["O", 0.1561, 0.5813, 0.4846], ["O", 0.1663, 0.3706, 0.9636], ["Sc", 0.0959, 0.5192, 0.6443], ["Sc", 0.2235, 0.7211, 0.1439], ["Sc", 0.0092, 0.9902, 0.2167], ["Sc", 0.4549, 0.0107, 0.6821], ["O", 0.366, 0.1004, 0.3135], ["La", 0.9871, 0.6974, 0.8924], ["Sc", 0.5965, 0.6617, 0.0144], ["O", 0.6694, 0.753, 0.1445], ["La", 0.3147, 0.9261, 0.4303], ["O", 0.3371, 0.9621, 0.8286], ["La", 0.893, 0.3596, 0.4233], ["O", 0.8453, 0.9217, 0.2323], ["O", 0.532, 0.6011, 0.2566], ["La", 0.065, 0.4799, 0.1331], ["Sc", 0.1888, 0.9932, 0.9445], ["O", 0.6529, 0.5214, 0.941], ["Sc", 0.3125, 0.2641, 0.992], ["O", 0.7078, 0.5256, 0.6422], ["O", 0.1326, 0.654, 0.7495], ["O", 0.2808, 0.3297, 0.4925], ["O", 0.4771, 0.3673, 0.2824], ["O", 0.9317, 0.5019, 0.574], ["O", 0.15, 0.8376, 0.5591], ["Sc", 0.8123, 0.6397, 0.5489], ["O", 0.2595, 0.862, 0.0388], ["O", 0.4386, 0.5645, 0.5297], ["O", 0.026, 0.3427, 0.7111], ["Sc", 0.3934, 0.4258, 0.6163], ["Sc", 0.7793, 0.0743, 0.3252], ["La", 0.2885, 0.5418, 0.8783], ["O", 0.2578, 0.5244, 0.2222], ["Sc", 0.7723, 0.1637, 0.7758], ["O", 0.8118, 0.103, 0.955], ["O", 0.4707, 0.1908, 0.0778], ["Sc", 0.1035, 0.7387, 0.4035]]}, "structure_after_r2scan": {"lattice_angstrom": [[11.365, 0.046, 0.28], [0.046, 11.356, 0.122], [0.28, 0.122, 11.302]], "sites_fractional": [["O", 0.354, 0.2479, 0.822], ["La", 0.2023, 0.2279, 0.695], ["Sc", 0.3728, 0.04, 0.1383], ["La", 0.5568, 0.3382, 0.8795], ["O", 0.9417, 0.7437, 0.4473], ["O", 0.2407, 0.4387, 0.7018], ["O", 0.8082, 0.2664, 0.621], ["La", 0.5999, 0.4847, 0.4003], ["La", 0.54, 0.6693, 0.6773], ["Sc", 0.5494, 0.2369, 0.186], ["O", 0.7749, 0.9962, 0.4815], ["O", 0.8548, 0.0061, 0.7349], ["Sc", 0.2313, 0.8097, 0.7138], ["Sc", 0.8124, 0.2123, 0.0966], ["O", 0.4008, 0.406, 0.0157], ["O", 0.7796, 0.3238, 0.8582], ["O", 0.8399, 0.8547, 0.9259], ["O", 0.5364, 0.0724, 0.5149], ["Sc", 0.6529, 0.1961, 0.5567], ["O", 0.413, 0.6702, 0.0592], ["Sc", 0.4101, 0.2039, 0.4489], ["La", 0.6945, 0.9386, 0.0685], ["O", 0.6695, 0.725, 0.4946], ["O", 0.9192, 0.5081, 0.8544], ["O", 0.3639, 0.7227, 0.8105], ["Sc", 0.2224, 0.4466, 0.38], ["O", 0.8033, 0.5305, 0.3763], ["Sc", 0.6236, 0.8991, 0.4968], ["O", 0.4694, 0.4833, 0.7639], ["Sc", 0.8405, 0.4269, 0.7131], ["O", 0.6149, 0.1558, 0.7428], ["O", 0.8471, 0.7608, 0.6831], ["Sc", 0.4179, 0.494, 0.1643], ["O", 0.0669, 0.6949, 0.2331], ["O", 0.9154, 0.1531, 0.2403], ["O", 0.3843, 0.866, 0.6106], ["O", 0.3168, 0.1003, 0.5763], ["Sc", 0.4844, 0.772, 0.241], ["O", 0.0972, 0.8949, 0.8131], ["O", 0.9253, 0.3411, 0.0532], ["O", 0.0732, 0.1431, 0.8614], ["Sc", 0.0137, 0.3134, 0.8929], ["Sc", 0.9523, 0.9969, 0.89], ["O", 0.7221, 0.2479, 0.3906], ["Sc", 0.7998, 0.4617, 0.9929], ["O", 0.487, 0.9061, 0.1036], ["La", 0.9589, 0.911, 0.5593], ["O", 0.5127, 0.8766, 0.3662], ["O", 0.2321, 0.1126, 0.0662], ["La", 0.8485, 0.7108, 0.2558], ["O", 0.6011, 0.8952, 0.678], ["O", 0.033, 0.9595, 0.0426], ["Sc", 0.7429, 0.8634, 0.7776], ["O", 0.8799, 0.5892, 0.0842], ["O", 0.6761, 0.329, 0.093], ["O", 0.5235, 0.3146, 0.5377], ["O", 0.1463, 0.6323, 0.0088], ["O", 0.0751, 0.3854, 0.3251], ["O", 0.3006, 0.7743, 0.294], ["Sc", 0.4146, 0.8318, 0.94], ["O", 0.0897, 0.9383, 0.3539], ["O", 0.5996, 0.7951, 0.9057], ["O", 0.675, 0.1092, 0.1878], ["O", 0.1628, 0.575, 0.479], ["O", 0.1572, 0.3714, 0.9665], ["Sc", 0.0978, 0.5212, 0.6443], ["Sc", 0.2288, 0.7181, 0.1401], ["Sc", 0.0072, 0.9966, 0.2126], ["Sc", 0.4512, 0.0101, 0.6829], ["O", 0.3936, 0.1105, 0.2974], ["La", 0.9849, 0.6993, 0.8972], ["Sc", 0.5965, 0.6639, 0.0307], ["O", 0.6707, 0.7582, 0.1559], ["La", 0.312, 0.9341, 0.4346], ["O", 0.3473, 0.9674, 0.8361], ["La", 0.8987, 0.3554, 0.4286], ["O", 0.843, 0.927, 0.2332], ["O", 0.5362, 0.5941, 0.239], ["La", 0.0603, 0.4813, 0.1363], ["Sc", 0.189, 0.9915, 0.9454], ["O", 0.6447, 0.5257, 0.9474], ["Sc", 0.3004, 0.2587, 0.9884], ["O", 0.7102, 0.5314, 0.6512], ["O", 0.1343, 0.6538, 0.7493], ["O", 0.2875, 0.3282, 0.4971], ["O", 0.4613, 0.3608, 0.2854], ["O", 0.9361, 0.5035, 0.5742], ["O", 0.1548, 0.8294, 0.5537], ["Sc", 0.8179, 0.6406, 0.5466], ["O", 0.2678, 0.8714, 0.0489], ["O", 0.4546, 0.5618, 0.528], ["O", 0.0258, 0.3459, 0.7162], ["Sc", 0.3996, 0.424, 0.6165], ["Sc", 0.7755, 0.0812, 0.3256], ["La", 0.2877, 0.5395, 0.8767], ["O", 0.2562, 0.5277, 0.2186], ["Sc", 0.7803, 0.1663, 0.7763], ["O", 0.816, 0.1047, 0.9578], ["O", 0.4611, 0.1751, 0.0546], ["Sc", 0.1175, 0.7334, 0.3974]]}, "run_times": ["r²SCAN and HSE06 on the channel in our DFT code, 2 runs (3 to 12 atoms): 22 to 28 s each on 16 vCPUs (AMD EPYC, Intel Xeon).", "melt and quench of the film with PET-MAD, 16 runs (122 atoms): 1,379 to 2,052 s each on 4 vCPUs (AMD EPYC, Intel Xeon).", "relaxation of the sheet on the film with PET-MAD and D3, 16 runs (158 atoms): 393 to 631 s each on 4 vCPUs (AMD EPYC).", "r²SCAN+rVV10 relaxation of the stack in our DFT code, 16 runs (158 atoms): 63 to 123 s each on 16 vCPUs (AMD EPYC, Intel Xeon).", "melt, quench and vibrations of the glass with PET-MAD, on its energy's gradient, 6 runs (100 atoms): 1,749 to 1,962 s each on 4 vCPUs (Intel Xeon).", "r²SCAN relaxation of the glass in our DFT code, 6 runs (100 atoms): 109 to 480 s each on 16 vCPUs (AMD EPYC).", "levels of the glass in our DFT code, once with HSE06 and twice with dielectric-dependent PBE0, 6 runs (100 atoms): 213 to 398 s each on 16 vCPUs (AMD EPYC, Intel Xeon)."]}